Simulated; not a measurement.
{"formula": "KLi2PaBr8", "space_group": "C2/m", "property": "relaxed structure and formation energy", "method": {"name": "r²SCAN+rVV10", "program": "dft", "known_error": "On compounds of Pa to Cm in our tests, with or without rVV10, it missed over 50 measured formation enthalpies by 0.07 to 0.08 eV per atom and 147 volumes by 2.2% on average. Its competing phases and elements may have used any of our builds. Put on one zero, their energies agreed within 0.13 meV per atom in nine of ten, but about one magnetic run in fifty ended in another state."}, "notes": ["The values with spin–orbit coupling rest on a further run, with no atom moved. All the others leave it out. With Pa to Cm we haven't tested the coupling's effect on the formation energy against measurement, and it can differ much between functionals and between programs.", "The hull is built from a list of measured and predicted phases of these elements, in the same method. Most of those were relaxed by a learned potential and then loosely by DFT, which in a few left the potential's cell as it was.", "In our tests the cohesive energies of Th to Cm missed by up to 1 eV per atom.", "A label such as Br1 counts that element's sites, in the structure's order.", "Our list of phases has no other structure of this formula, so none was compared.", "Few compounds of Pa have been made, so a missing competing phase is likelier than usual.", "Protactinium has no stable isotope, so this crystal is radioactive.", "Where empty 5f levels set the gap, that in r²SCAN+rVV10 can be far narrower than a hybrid functional's, and we haven't tested it against measurement.", "With spin–orbit coupling a gap in r²SCAN+rVV10 is usually too narrow, so it needn't be nearer the real one than the gap without."], "caution": "Some of these results are doubtful; see the notes after them.", "values": {"formation_energy_eV_per_atom": -1.636, "energy_above_hull_meV_per_atom": 75, "cohesive_energy_eV_per_atom": 3.54, "band_gap_eV": 1.4, "gap_is_direct": true, "least_direct_gap_eV": 1.4, "density_g_per_cm3": 3.83, "volume_Å3_per_atom": 33.36, "magnetic_order": "none", "formation_energy_with_spin_orbit_eV_per_atom": -1.641, "band_gap_with_spin_orbit_eV": 1.24, "least_direct_gap_with_spin_orbit_eV": 1.26, "dimensions_of_bonding": 3, "is_polar": false, "nearest_neighbours_Å": {"Li–Br": 2.42, "Pa–Br": 2.66, "K–Br": 3.14}, "neighbours": {"K": "6 Br (2 at 3.14 and 4 at 3.36 Å)", "Li": "4 Br (1 at 2.42, 1 at 2.44 and 2 at 2.67 Å) [LiBr₄, with angles of 102, 103, 111 and 124°]", "Pa": "6 Br (2 at 2.66 and 4 at 2.73 Å) [PaBr₆ octahedron]", "Br1": "1 Pa at 2.66 Å", "Br2": "2 Li at 2.42 and 2.44 Å (78° apart) and 1 K at 3.14 Å", "Br3": "1 Li at 2.67 Å, 1 Pa at 2.73 Å and 1 K at 3.36 Å"}, "shortest_distances_of_other_pairs_Å": {"Li–Li": 3.06}, "lowest_mixture_of_other_formulas": [{"formula": "KPaBr6", "space_group": "C2/m", "share_of_atoms": 0.667, "formation_energy_eV_per_atom": -1.699, "structure_is_from": "Alexandria"}, {"formula": "LiBr", "space_group": "Fm-3m", "share_of_atoms": 0.333, "formation_energy_eV_per_atom": -1.736, "structure_is_from": "the Materials Project"}], "energy_above_that_mixture_meV_per_atom": 75}, "structure": {"cell": {"a": 10.02, "b": 8.528, "c": 9.407, "beta": 95.13}, "sites": [["K", "2a", 0, 0, 0], ["Li", "4i", 0.497, 0, 0.8369], ["Pa", "2c", 0, 0, 0.5], ["Br", "4i", 0.2657, 0, 0.4996], ["Br", "4i", 0.3114, 0, -0.0156], ["Br", "8j", 0.0181, 0.2236, 0.7083]], "relaxed_in": "r²SCAN+rVV10", "before_relaxation": {"source": "a calculated one from the Alexandria database", "space_group": "C2/m", "cell": {"a": 9.956, "b": 11.099, "c": 9.559, "beta": 106.3}, "sites": [["K", "2a", 0, 0, 0], ["Li", "4i", 0.414, 0, 0.8414], ["Pa", "2c", 0, 0, 0.5], ["Br", "4i", 0.2883, 0, 0.567], ["Br", "4i", 0.3316, 0, 0.0591], ["Br", "8j", 0.0102, 0.1731, 0.703]]}}, "notes_on_the_results": {"notes": ["DFT reaches this structure both by itself and after a learned potential has taken the relaxation's first steps. No distortion of lower symmetry was looked for, except any that an order of spins or orbitals brings, so the crystal may be unstable against one.", "The crystal's relaxation moved far from the starting structure.", "Through its 4 Br, Li shares an edge with 1 Li, and corners with 2 Pa. Through its 6 Br, Pa shares corners with 4 Li. That count leaves out K.", "The crystal's strongest bonds, judged by their lengths, formed layers before its relaxation, and now form a three-dimensional network. A bond that joins them, Li–Br, has shortened from 4.07 to 2.67 Å.", "The formation energy is relative to bcc K, bcc Li, tetragonal Pa and solid Br₂.", "No moments survive from a start with parallel spins.", "The band gap is direct, at the zone-boundary point k = (1, 0, 0). The conduction bands are as low at the zone-boundary point k = (1, 0, −0.5), to within 0.01 eV. Here k is in the reciprocal axes of the conventional cell."]}, "run_times": {"relaxation_and_ground_state": ["The learned potential PET-MAD, first guess at the structure, which DFT may not use (12 atoms): 10 s on 4 vCPUs (AMD EPYC).", "r²SCAN+rVV10 single point, 3 runs (12 atoms): from 10 s (18 k-points) to 25 s (18 k-points, spin-polarised) on 4 vCPUs (Intel Xeon), summing to 58 s.", "r²SCAN+rVV10 single point (12 atoms, 100 k-points): 7 s on 16 vCPUs (Intel Xeon).", "r²SCAN+rVV10 relaxation, 3 runs (12 atoms): from 6 s (30 k-points, 2 steps) to 27 s (24 k-points, 12 steps) on 16 vCPUs (Intel Xeon), summing to 42 s.", "r²SCAN+rVV10 relaxation (12 atoms, 12 k-points, 10 steps): 35 s on 4 vCPUs (Intel Xeon).", "r²SCAN+rVV10 single point with band energies, 2 runs (12 atoms, 30 k-points): 14 s (bands at 31 k-points) and 26 s (bands at 79 k-points) on 16 vCPUs (Intel Xeon).", "r²SCAN+rVV10 single point with band energies (12 atoms, 30 k-points, bands at 20 k-points): 16 s on 4 vCPUs (Intel Xeon).", "r²SCAN+rVV10+SOC single point with band energies, 2 runs (12 atoms, 18 k-points): 9 s (bands at 10 k-points) and 15 s (with a search for the band edges over many further k-points) on 16 vCPUs (Intel Xeon).", "Together these used 38 vCPU-minutes."]}}